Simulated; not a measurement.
{"title": "HCl adding across the Ti–O back bond of (*O)₃TiF, on α-cristobalite SiO₂(101) with 4.9 single silanols per nm²", "sort": "addition across a back bond", "process": "chemical etching, by neutral molecules or atoms in a vacuum, with no ions, light or solvent", "equation": "(*O)₃TiF + HCl(g) → (*O)₂TiClF···*OH", "notation": "A star marks an atom that is bound to the rest of the solid, a dot a dangling bond, and (g) one molecule or atom in the gas.", "surface": "α-cristobalite SiO₂(101) with 4.9 single silanols per nm². Ti took the place of the reacting Si atom. On the reacting Ti atom, F took the place of OH.", "molecules": ["HCl, hydrogen chloride"], "series": [{"series": "A molecule breaks one of a surface atom's bonds (the proton's relay: none; the surface: α-cristobalite SiO₂(101) with 4.9 single silanols per nm²; the site: 1; the bond: to *O (a back bond); the atom's end groups: F; the atom's bonds to the solid: 3; the reacting element: Ti)", "what_changes": "the etchant", "here": "HCl"}, {"series": "A molecule breaks one of a surface atom's bonds (the etchant: HCl; the proton's relay: none; the surface: α-cristobalite SiO₂(101) with 4.9 single silanols per nm²; the site: 1; the bond: to *O (a back bond); the atom's end groups: F; the atom's bonds to the solid: 3)", "what_changes": "the reacting element", "here": "Ti"}, {"series": "A molecule breaks one of a surface atom's bonds (the etchant: HCl; the proton's relay: none; the surface: α-cristobalite SiO₂(101) with 4.9 single silanols per nm²; the site: 1; the atom's end groups at first: F; the reacting element: Ti; the kind of bond: one to the solid; the earlier steps' gas: HF)", "what_changes": "the number of earlier steps on that atom", "here": "0, (*O)₃TiF, bond to *O (a back bond)"}], "method": {"slab": "The slab was cut from the bulk crystal, with two sheets of tetrahedra. Its lowest layers are held at the bulk's places, and their cut bonds are capped with H. Its top was annealed with the learned potential PET-MAD-S 1.6, and r²SCAN+rVV10 then chose among several forms. For this record DFT relaxed all but the 40 held atoms of the slab's 111 (TiSi₃₁H₁₅O₆₃F), in a periodic cell of 12.86 by 12.86 Å at 99° (1.63 nm²) that is 22.5 Å high. The cell's sides and the held atoms' places were set beforehand, with our DFT code, another plane-wave PAW code.", "dft": "Plane-wave PAW DFT in VASP 6.6.1, with a cutoff of 500 eV, the Γ point alone, Gaussian smearing of 0.01 eV and a dipole correction. Each gas is one molecule in a box, at the same cutoff. The PAW datasets are VASP's Cl_h, F_GW_new, H_GW, O_GW_new, Si and Ti_sv_GW, whose projectors are applied in real space on slabs. Structures were converged on r²SCAN+rVV10's own forces, to 0.03 eV/Å unless a doubt says otherwise, by our optimiser, in which a learned potential only chooses the next point. Each energy is then a single point from a fresh start, with its total moment held at a whole number. Where a closed shell on a slab had orbitals that polarise easily, or a narrow gap, a start with opposed moments was tried too, and a triplet if that won, if the gap was narrow or, in r²SCAN+rVV10, if one atom had filled and empty levels close together. A molecule with a small gap was tried at other total moments. Other methods began from r²SCAN+rVV10's moments, and on a slab kept an open shell's total. The lowest state is given, and that search can miss a lower one. The values in HSE06-D3(BJ), rev-vdW-DF2 and RPBE are such single points on r²SCAN+rVV10's structures, and not those methods' own minima or saddles. RPBE has no dispersion term, so can put a state that dispersion binds, as it does a large adsorbed molecule, far too high. Short launches in RPBE start each run, seed its spins, and print the charges of r²SCAN+rVV10's orbitals, which they then hold still. Their energies and forces, of which VASP can warn, aren't used. HSE06's exact exchange is on VASP's coarser grid (PRECFOCK = Fast), which by an estimate puts about 1% of such cases off by 0.02 to 0.05 eV, or over 10% of a small value.", "search": "Paths were searched with the potential PET-MAD (PET-MAD-S 1.6, learned from r²SCAN without spin), with D3(BJ) added. From 3 choices of reacting atoms it relaxed 179 poses with the bonds half made, tried to climb from 26 of them to saddles, and drove the bonds from 16 other starts, and found 42 paths, repeats included. 5 of the lowest paths were then tried in DFT. The record gives one that runs downhill from the gas if there is one, and otherwise the lowest, preferring those without side reactions. Each saddle has a negative curvature in DFT, and was followed down on both sides. A lower path, or another reaction altogether, may exist. Any barrier between the gas and the path's start wasn't searched for in DFT. Beside those counts, a second search from 40 new starts, with another learned potential, offered DFT two further paths. The lowest product was also sought by a second search, from new starts.", "clusters": "A value “on a cluster” is the slab's in HSE06-D3(BJ), plus the named method's less HSE06-D3(BJ)'s on H6ClFO3SiTi, which is cut from each structure around the reacting atoms, with H on its 5 cut bonds. A gas is its own cluster. Those runs are PySCF's, all-electron and scalar-relativistic (X2C), with density fitting and no counterpoise correction. The functionals are in x2c-TZVPPall with added diffuse functions, and the VV10 and rVV10 terms are evaluated on densities that were converged without them. CCSD(T) is on restricted Hartree–Fock orbitals in x2c-TZVPPall, with a frozen core, and without the empty natural orbitals that MP2 and HSE06 hardly fill. MP2 adds those orbitals and the step to x2c-QZVPPall with diffuse functions, without extrapolating. Whatever the cluster leaves out, such as most of a molecule's binding by dispersion, stays the hybrid's. As a test of the cut, the change from r²SCAN+rVV10 to HSE06-D3(BJ) in the barrier differs by 0.00 eV between cluster and slab, or 1% of that value. In six steps of deposition, ωB97M-V's values on a cluster lay a mean 0.07 eV (6%) from its values on the whole slab in our DFT code, mostly binding more, and 0.19 eV (25%) for one adsorption.", "zero_point_terms": "They are harmonic, from the vibrations of 8 atoms at and around the reacting bonds, with all the others held. DFT's are from central differences of 0.03 Å, which soften the turning of an X–H, so that a free H₂'s or HF's reads up to about 200i cm⁻¹. "}, "known_errors": ["Where 17 saddles from the same search were set against experiments, mostly for small molecules on silicon and metals, r²SCAN+rVV10's energy from the gas was off by 0.38 eV on average (70% of their mean size), and too low in 16. Against seven measured activation energies of eliminations from silanes, halodisilanes and germanes in the gas, r²SCAN+rVV10 with zero-point terms was off by 0.18 eV on average (8%), and missed our mark on the changes between like reactions (0.28 eV off, or about 100% of their mean size). On those molecules ωB97M-V (7%) and CCSD(T) (5%) met our marks. The highest step of one atom's removal didn't predict the measured activation energies of eight whole etches of Si and SiO₂, and missed our mark. Three of those, all by halogens or their atoms, had a stage for which no path to a stable product was found, and the other five were off by 0.8 eV on average (about 80%). These checks, and any counts of repeated searches, are from calculations in our DFT code, another code. The quickest 26 of 28 steps that were searched afresh in both codes had the same sort of outcome, though in one a search found only a part of the path. Their r²SCAN+rVV10 barriers and other energies differed by a mean 0.018 eV (under 2%), and by at most 0.05 eV but for two reaction energies (0.13 and 0.28 eV), whose searches probably found different products. The other 2 weren't compared.", "In a random 44 steps with a whole barrier, a harder search from another seed moved that by a mean 0.04 eV (3%), and lowered no highest saddle by over 0.05 eV, but in two it found only a barrier 0.3 or 0.5 eV (5 or 48%) higher. Of eight with a partial or stray path, it lowered one by 1.05 eV (75% of those barriers' mean). Of 11 with no barrier, it gave a saddle in one. ", "Energies are electronic ones, extrapolated to no smearing, with no zero-point, thermal or entropy terms and no spin–orbit coupling. They hold for this slab and coverage, and the slab's size wasn't varied for this case."], "reacting_bonds": {"mechanism_searched": "The reacting Ti atom gains Cl, and its O gains H. The learned potential found no product in which those two stay apart, so they may keep a dative bond (···).", "site_and_mechanism": "directly", "bonds_to_form": ["Ti81–Cl112", "O78–H113"], "bonds_to_break": ["Cl112–H113"], "bonds_free_to_break_or_stay": ["Ti81–O78"]}, "outcome": "One saddle was found on the path.", "values": [{"quantity": "barrier", "definition": "The energy of the saddle less that of the adsorbed complex. The path itself starts 0.16 eV above the latter, and no barrier between those two was calculated.", "eV": {"r²SCAN+rVV10": 0.54, "CCSD(T) on a cluster": 0.74, "HSE06-D3(BJ)": 0.64, "rev-vdW-DF2": 0.6, "RPBE": 0.73, "ωB97M-V on a cluster": 0.73}, "agreement": "The slab's 3 methods with dispersion span 0.10 eV, or 19% of r²SCAN+rVV10's value.", "zero_point_term_to_add_eV": {"r²SCAN+rVV10": -0.06}}, {"quantity": "saddle's energy from the gas", "definition": "The energy of the saddle less that of the reactants apart. It's negative where the saddle lies below the gas's level.", "eV": {"r²SCAN+rVV10": 0.04, "CCSD(T) on a cluster": 0.26, "HSE06-D3(BJ)": 0.15, "rev-vdW-DF2": 0.13, "RPBE": 0.58, "ωB97M-V on a cluster": 0.25}, "agreement": "The slab's 3 methods with dispersion agree on the sign, and span 0.11 eV. RPBE, without dispersion, has the same sign as r²SCAN+rVV10.", "zero_point_term_to_add_eV": {"r²SCAN+rVV10": -0.01}}, {"quantity": "reverse barrier", "definition": "The energy of the saddle less that of the path's end.", "eV": {"r²SCAN+rVV10": 0.45, "CCSD(T) on a cluster": 0.55, "HSE06-D3(BJ)": 0.46, "rev-vdW-DF2": 0.41, "RPBE": 0.44, "ωB97M-V on a cluster": 0.57}, "agreement": "The slab's 3 methods with dispersion span 0.05 eV, or 11% of r²SCAN+rVV10's value.", "zero_point_term_to_add_eV": {"r²SCAN+rVV10": -0.15}}, {"quantity": "adsorption energy", "definition": "The energy of the adsorbed complex less that of the reactants apart. It's negative where the gas binds, before it reacts. Only places near the reacting sites were searched.", "eV": {"r²SCAN+rVV10": -0.5, "CCSD(T) on a cluster": -0.48, "HSE06-D3(BJ)": -0.49, "rev-vdW-DF2": -0.47, "RPBE": -0.14, "ωB97M-V on a cluster": -0.48}, "agreement": "The slab's 3 methods with dispersion agree on the sign, and span 0.03 eV, or 6% of r²SCAN+rVV10's value. RPBE, without dispersion, has the same sign as r²SCAN+rVV10.", "zero_point_term_to_add_eV": {"r²SCAN+rVV10": 0.06}}, {"quantity": "reaction energy", "definition": "The energy of the path's end less that of the reactants apart. It's negative where the step releases energy. The product is the minimum in which this path ends, and may not be the lowest.", "eV": {"r²SCAN+rVV10": -0.4, "CCSD(T) on a cluster": -0.29, "HSE06-D3(BJ)": -0.32, "rev-vdW-DF2": -0.28, "RPBE": 0.14, "ωB97M-V on a cluster": -0.32}, "agreement": "The slab's 3 methods with dispersion agree on the sign, and span 0.12 eV, or 30% of r²SCAN+rVV10's value. RPBE, without dispersion, has the opposite sign to r²SCAN+rVV10.", "zero_point_term_to_add_eV": {"r²SCAN+rVV10": 0.14}}, {"quantity": "reaction energy to the lowest product found", "definition": "The same equation's energy, to the lowest product of a separate search over sites and conformers, which a learned potential proposed and DFT relaxed. No path to that product was calculated. This case's series take this value. Its route or site: directly. In it O57 is bonded to H113, Si53 and Ti81; Ti81 is bonded to O78, O85, F111, Cl112 and O57; Cl112 is bonded to Ti81; H113 is bonded to O57.", "eV": {"r²SCAN+rVV10": -0.78, "HSE06-D3(BJ)": -0.7, "rev-vdW-DF2": -0.65, "RPBE": -0.23}, "agreement": "The slab's 3 methods with dispersion agree on the sign, and span 0.13 eV, or 17% of r²SCAN+rVV10's value. RPBE, without dispersion, has the same sign as r²SCAN+rVV10."}], "rate_constants": {"about": "log₁₀ of rates in s⁻¹ over one saddle at one site, by harmonic transition-state theory. Each takes its method's energies, and r²SCAN+rVV10's quantum vibrations of the atoms that the zero-point terms cover, with those under 50 cm⁻¹ raised to that. The spread is that of the methods with dispersion. It isn't the whole error, since tunnelling, other paths, anharmonic motion and the other atoms' entropy are left out. None is given where a barrier is too low for the theory, or from a molecule that the method binds by under 3kT. They haven't been checked against measurements, and aren't rates of growth or etching.", "tables": [{"of": "From the gas over the saddle. It's for a free site and an ideal gas at 1 Torr, and holds while adsorbed molecules mostly desorb again. None is given where they would mostly fill the site.", "rates": [{"celsius": 25, "log10_per_second": {"r²SCAN+rVV10": 2.1, "CCSD(T) on a cluster": -1.6, "HSE06-D3(BJ)": 0.3, "rev-vdW-DF2": 0.6, "RPBE": -7.1, "ωB97M-V on a cluster": -1.5}, "spread_in_decades": 3.7}, {"celsius": 250, "log10_per_second": {"r²SCAN+rVV10": 2.3, "CCSD(T) on a cluster": 0.2, "HSE06-D3(BJ)": 1.3, "rev-vdW-DF2": 1.4, "RPBE": -2.9, "ωB97M-V on a cluster": 0.3}, "spread_in_decades": 2.1}, {"celsius": 600, "log10_per_second": {"r²SCAN+rVV10": 2.5, "CCSD(T) on a cluster": 1.3, "HSE06-D3(BJ)": 1.9, "rev-vdW-DF2": 2.0, "RPBE": -0.6, "ωB97M-V on a cluster": 1.3}, "spread_in_decades": 1.2}]}, {"of": "From the adsorbed complex over the saddle. The molecule can desorb instead, so this doesn't rank gases by how readily they react.", "rates": [{"celsius": 25, "log10_per_second": {"r²SCAN+rVV10": 4.1, "CCSD(T) on a cluster": 0.8, "HSE06-D3(BJ)": 2.5, "rev-vdW-DF2": 3.1, "RPBE": 1.0, "ωB97M-V on a cluster": 0.9}, "spread_in_decades": 3.3}, {"celsius": 250, "log10_per_second": {"r²SCAN+rVV10": 7.6, "CCSD(T) on a cluster": 5.7, "HSE06-D3(BJ)": 6.7, "rev-vdW-DF2": 7.0, "RPBE": null, "ωB97M-V on a cluster": 5.8}, "spread_in_decades": 1.9}, {"celsius": 600, "log10_per_second": {"r²SCAN+rVV10": 9.5, "CCSD(T) on a cluster": 8.3, "HSE06-D3(BJ)": 8.9, "rev-vdW-DF2": 9.1, "RPBE": null, "ωB97M-V on a cluster": 8.4}, "spread_in_decades": 1.2}]}, {"of": "Backwards from the path's end over the saddle.", "rates": [{"celsius": 25, "log10_per_second": {"r²SCAN+rVV10": 7.7, "CCSD(T) on a cluster": 5.9, "HSE06-D3(BJ)": 7.4, "rev-vdW-DF2": 8.3, "RPBE": 7.8, "ωB97M-V on a cluster": 5.6}, "spread_in_decades": 2.7}, {"celsius": 250, "log10_per_second": {"r²SCAN+rVV10": 9.9, "CCSD(T) on a cluster": 8.9, "HSE06-D3(BJ)": 9.8, "rev-vdW-DF2": 10.3, "RPBE": 10.0, "ωB97M-V on a cluster": 8.7}, "spread_in_decades": 1.6}, {"celsius": 600, "log10_per_second": {"r²SCAN+rVV10": 11.2, "CCSD(T) on a cluster": 10.6, "HSE06-D3(BJ)": 11.1, "rev-vdW-DF2": 11.4, "RPBE": 11.2, "ωB97M-V on a cluster": 10.4}, "spread_in_decades": 1.0}]}]}, "states": {"about": "All of these are r²SCAN+rVV10's, unless a key names another method. An atom's number is its place in the cell, and a bonded neighbour is any atom within about 1.3 times the sum of the covalent radii, which at a saddle can be a mere contact. Energies count from the surface before the step, with any arriving gas far away. An imaginary wavenumber is from DFT's curvature along a direction that the optimiser's model gave, so its size is roughly a lower limit. Stiff vibrations are the harmonic ones above 1300 cm⁻¹, of the atoms around the reacting bonds alone. A slab's gap and edges are those of the whole thin slab at its k-points, surface states and underside included, so they aren't the material's own. Where a molecule has no bound empty level, its LUMO is a state of its box. The dipole is the whole cell's, and is positive where its positive end is on top. Bader's charges are from VASP's smooth valence density, in basins that critic2 found, and in tests lay up to 0.23 e from those of our DFT code (about 6% of Si's, and 10% of H's). ", "in_order": [{"state": "the surface before the step", "is": "a minimum", "lengths_Å": {"Ti81–O78": 1.8}, "bonded_neighbours_Å": {"O78": "Si54 1.62, Ti81 1.80", "Ti81": "F111 1.76, O85 1.79, O57 1.80, O78 1.80"}, "bader_charges_e": {"O78": -1.39, "Ti81": 2.33}, "gap_eV": {"r²SCAN+rVV10": 4.96, "HSE06-D3(BJ)": 6.39}, "band_edges_from_the_vacuum_eV": {"r²SCAN+rVV10": {"highest_filled": -8.26, "lowest_empty": -3.3}, "HSE06-D3(BJ)": {"highest_filled": -9.16, "lowest_empty": -2.77}}, "dipole_e_Å": -0.08, "angles_deg": {"Ti81–O78–Si54": 136}}, {"state": "the arriving gas", "is": "a molecule of HCl", "lengths_Å": {"Cl112–H113": 1.28}, "stiff_vibrations_per_cm": [2979], "bonded_neighbours_Å": {"Cl112": "H113 1.28", "H113": "Cl112 1.28"}, "bader_charges_e": {"Cl112": -0.3, "H113": 0.3}, "homo_lumo_gap_eV": {"r²SCAN+rVV10": 7.79, "HSE06-D3(BJ)": 8.3}}, {"state": "the adsorbed complex", "is": "a minimum off the path, the lowest that was found with the gas whole, which may lie at another site", "energy_eV": -0.5, "lengths_Å": {"Cl112–H113": 1.31, "H113–O97": 1.8, "Cl112–H102": 2.32}, "stiff_vibrations_per_cm": [2533], "bonded_neighbours_Å": {"O97": "H101 0.97, Si73 1.64", "H102": "O98 0.97", "Cl112": "H113 1.31", "H113": "Cl112 1.31"}, "bader_charges_e": {"O97": -1.48, "H102": 0.67, "Cl112": -0.41, "H113": 0.41, "sum over the atoms from the gas": 0.0}, "gap_eV": {"r²SCAN+rVV10": 4.81, "HSE06-D3(BJ)": 6.04}, "dipole_e_Å": -0.28}, {"state": "the path's start", "is": "a minimum", "energy_eV": -0.34, "lengths_Å": {"Ti81–Cl112": 3.33, "O78–H113": 2.92, "Cl112–H113": 1.29, "Ti81–O78": 1.81}}, {"state": "the saddle", "is": "a saddle", "energy_eV": 0.04, "lengths_Å": {"Ti81–Cl112": 2.85, "O78–H113": 1.26, "Cl112–H113": 1.5, "Ti81–O78": 1.92}, "angles_deg": {"H113–Cl112–Ti81": 52, "O78–Ti81–Cl112": 65, "Cl112–H113–O78": 155, "Ti81–O78–H113": 88}, "imaginary_wavenumber_per_cm": 377, "stiff_vibrations_per_cm": [1366], "bonded_neighbours_Å": {"O78": "H113 1.26, Si54 1.64, Ti81 1.92", "Ti81": "F111 1.76, O85 1.77, O57 1.79, O78 1.92, Cl112 2.85", "Cl112": "H113 1.50, Ti81 2.85", "H113": "O78 1.26, Cl112 1.50"}, "bader_charges_e": {"O78": -1.42, "Ti81": 2.33, "Cl112": -0.58, "H113": 0.52, "sum over the atoms from the gas": -0.07}, "gap_eV": {"r²SCAN+rVV10": 4.03, "HSE06-D3(BJ)": 5.28}, "dipole_e_Å": -0.26}, {"state": "the path's end", "is": "a minimum", "energy_eV": -0.4, "lengths_Å": {"Ti81–Cl112": 2.32, "O78–H113": 0.97, "Cl112–H113": 3.54, "Ti81–O78": 2.21}, "stiff_vibrations_per_cm": [3669], "bonded_neighbours_Å": {"O78": "H113 0.97, Si54 1.66, Ti81 2.21", "Ti81": "F111 1.76, O85 1.80, O57 1.81, O78 2.21, Cl112 2.32", "Cl112": "Ti81 2.32", "H113": "O78 0.97"}, "bader_charges_e": {"O78": -1.5, "Ti81": 2.31, "Cl112": -0.64, "H113": 0.71, "sum over the atoms from the gas": 0.07}, "gap_eV": {"r²SCAN+rVV10": 4.22, "HSE06-D3(BJ)": 5.46}, "dipole_e_Å": -0.34}]}, "structures": {"about": "Positions in Å of the reacting groups and the atoms that hold them, with the vacuum along +z. The minima and saddles are r²SCAN+rVV10's. The slab is periodic in its plane, so two bonded atoms may be printed a cell apart.", "the path's start": "Si54 4.50 0.41 11.26; O57 7.26 -1.65 11.71; O78 5.58 0.48 12.47; Ti81 7.07 -0.40 12.99; O85 8.51 0.67 12.89; F111 6.91 -1.21 14.55; Cl112 6.41 2.01 15.20; H113 5.87 2.74 14.28", "the saddle": "Si54 4.49 0.40 11.28; O57 7.31 -1.62 11.69; O78 5.62 0.41 12.47; Ti81 7.20 -0.50 13.08; O85 8.55 0.64 12.90; F111 7.39 -1.58 14.46; Cl112 5.93 1.15 15.03; H113 5.52 0.92 13.61", "the path's end": "Si54 4.69 0.44 11.33; O57 7.37 -1.68 11.91; O78 6.03 0.74 12.27; Ti81 7.42 -0.59 13.34; O85 8.55 0.75 12.95; F111 8.40 -1.54 14.45; Cl112 5.75 -0.36 14.94; H113 6.51 1.56 12.07"}, "run_times": ["search for the lowest product with the learned potential PET-MAD and D3(BJ), 2 runs (113 atoms): 382 to 512 s each on 16 vCPUs (Intel Xeon).", "search for the step's paths with the learned potential PET-MAD and D3(BJ) (113 atoms): 3,345 s on 16 vCPUs (AMD EPYC).", "starts for a second search with the learned potential PET-MAD and D3(BJ) (113 atoms): 409 s on 8 vCPUs (AMD EPYC).", "searches for saddles and their ends with a learned potential, and not DFT (113 atoms): 62 s on one shared H100.", "single points on a second search's paths with the learned potential PET-MAD and D3(BJ) (113 atoms): 137 s on 4 vCPUs (AMD EPYC).", "first guesses at the step's saddles with the learned potential PET-MAD and D3(BJ) (113 atoms): 550 s on 16 vCPUs (AMD EPYC).", "relaxations with a learned potential, and not DFT (113 atoms): 51 s on one shared H100.", "checks of the proposed structures with the learned potential PET-MAD and D3(BJ) (113 atoms): 51 s on 8 vCPUs (AMD EPYC).", "single points of a molecule or a capped cluster in HSE06-D3(BJ), ωB97M-V, r²SCAN+rVV10, in a triple-zeta basis, in PySCF, 5 runs (2 to 13 atoms): 6 to 121 s each on 8 vCPUs (AMD EPYC, Intel Xeon).", "CCSD(T) of a molecule or a capped cluster in a triple-zeta basis, with MP2 in a quadruple-zeta one, in PySCF, 4 runs (11 to 13 atoms): 193 to 471 s each on 16 vCPUs (AMD EPYC, Intel Xeon).", "CCSD(T) of a molecule or a capped cluster in a triple-zeta basis, with MP2 in a quadruple-zeta one, in PySCF (2 atoms): 8 s on 8 vCPUs (AMD EPYC)."]}